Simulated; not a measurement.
{"formula": "In5S5Br", "space_group": "Pmn2_1", "property": "large polarons", "method": {"name": "r²SCAN, by Fröhlich's model and Feynman's solution of it, from the band masses, the Born charges and the vibrations at Γ", "program": "dft", "known_error": "In our tests on six simple semiconductors and halides, the electrons' coupling lay within 20% of the value that follows from measurements in five (listed by Devreese, arXiv:cond-mat/0004497) and was half of it in CuCl (whose measured phonon we took from memory), and holes, edges of d or f bands and compounds of Pb, Bi or Po weren't tested."}, "notes": ["Spin–orbit coupling is left out. Where an edge is made of the levels of In or Br, other than s levels, it can change that carrier's mass severalfold, and the other values change with the mass.", "Masses are in electron masses, at the polar phonons' energy from each band edge, and α is the Fröhlich coupling. The model leaves out short-range forces, which can trap a carrier whatever its α.", "Here k is in the reciprocal vectors of the cell that is given.", "The remaining notes are on the crystal's structure and ground state.", "The gap in r²SCAN is typically 20 to 30% too narrow, by our tests."], "caution": "Some of these results are doubtful; see the notes after them.", "structure": {"cell": {"a": 3.954, "b": 9.14, "c": 15.134}, "sites": [["In", "2a", 0, 0.0232, 0], ["In", "2a", 0, 0.3165, 0.0474], ["In", "2a", 0, 0.3822, 0.646], ["In", "2a", 0, 0.6324, 0.8492], ["In", "2a", 0, 0.8969, 0.271], ["S", "2a", 0, 0.0638, 0.4078], ["S", "2a", 0, 0.27, 0.807], ["S", "2a", 0, 0.4434, 0.1973], ["S", "2a", 0, 0.5267, 0.4968], ["S", "2a", 0, 0.8037, 0.1067], ["Br", "2a", 0, 0.8998, 0.7054]], "relaxed_in": "r²SCAN", "starting_structure": "a measured one from the Crystallography Open Database"}, "values": {"electron_frohlich_coupling": null, "electron_polaron_binding_meV": null, "electron_polaron_mass_m_e": null, "hole_frohlich_coupling": null, "hole_polaron_binding_meV": null, "hole_polaron_mass_m_e": null, "mean_longitudinal_polar_phonon_meV": null}, "ground_state": {"method": "r²SCAN", "program": "dft", "energy_above_hull_meV_per_atom": 6, "magnetic_order": "none"}, "notes_on_the_results": {"notes": ["A polar vibration is so soft that the coupling depends on small errors in the forces. The lowest polar one lies at 22 cm⁻¹, and its kinetic energy is 95% In. Adding (2.5 meV)² to the square of each vibration's energy changes the coupling by more than our limit of 8%.", "ε∞ is 7.42 and ε₀ is 25.8, and 1/ε∞ − 1/ε₀, as a mean over directions, is 0.0949. The longitudinal polar modes that screen most lie between 4 and 37 meV. One mean stands for them only roughly. Of all this, only ε∞ counts as a value.", "Electrons, at a point near k = (0, 0.21, 0.4): the conductivity mass is 0.50, and α uses ⟨√m⟩² = 0.57. Summed over the polar modes, α is 2.08, and with a mean phonon of 19 meV the length √(ħ/2mω) is 19.0 Å. The polaron is bound by 39.9 meV, and its mass is 0.81. With the band's anisotropy, the coupling is taken to add to the polaron's mass as α = 2.45 would in a round band. By direction and band, the masses run from about 0.33 to 1.5 or more, so one mass stands for them only roughly. None of these numbers for the electrons counts as a value, since they rest on that soft vibration.", "Holes, at a point near k = (0, 0.22, 0): the conductivity mass is 0.66, and α uses ⟨√m⟩² = 0.67. Summed over the polar modes, α is 2.32, and with a mean phonon of 18 meV the length √(ħ/2mω) is 17.6 Å. The polaron is bound by 44.0 meV, and its mass is 1.0. At 0.15 Å⁻¹ from this edge the band is still within 0.03 eV of it, where even the heaviest fitted mass would put it 0.11 eV away. So the band is flatter along that way than the model takes it to be, or has another valley there, and these carriers' values are rough. None of these numbers for the holes counts as a value, since they rest on that soft vibration.", "The lowest vibration at Γ, at 19 cm⁻¹, is too near zero to tell whether the crystal would distort.", "With so narrow a calculated gap, ε∞ and a light band's mass can be far off, and the polarons' values with them."]}, "run_times": {"this_property": ["r²SCAN DFPT Γ-point phonons, permittivity and Born charges with their ground state (22 atoms, 42 k-points, further k-points of its own for the field's response): 4.8 min on 16 vCPUs (Intel Xeon).", "r²SCAN DFPT Γ-point phonons with their ground state (22 atoms, 180 k-points): 9.9 min on 16 vCPUs (Intel Xeon).", "r²SCAN single point with band energies, 2 runs (22 atoms, 20 k-points): 37 s (bands at 99 k-points) and 87 s (bands at 204 k-points) on 16 vCPUs (Intel Xeon).", "r²SCAN single point with band energies, 2 runs (22 atoms, 20 k-points, bands at 1 k-point): 18 to 22 s each on 4 vCPUs (Intel Xeon).", "Together these used 4.5 vCPU-hours."]}}